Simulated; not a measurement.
{"formula": "Y2Cr2C3", "space_group": "C2/m", "property": "electric field gradients and quadrupole couplings", "method": {"name": "r²SCAN", "program": "dft", "known_error": "In our tests on 74 crystals, none a known magnet or with a U, 83 quadrupole couplings lay typically 10% from the measured ones, but small ones can be far off, and in four salts with nearly degenerate d orbitals Fe's Mössbauer splittings were mostly 1.6 to 3 times too large."}, "notes": ["The gradients are for atoms at rest. Vzz is the tensor's principal value of largest size. A coupling is the size of eQVzz/h, for the isotope's tabulated quadrupole moment Q (Stone, IAEA, INDC(NDS)-0833, 2021). A site's number counts its element's sites in the structure's order.", "The gradients are those of the magnetic state, whose order, uneven filling of the orbitals or slight distortion can give a site a gradient or an asymmetry that the structure's symmetry forbids. Where it makes a site's atoms differ, the largest is given. An NQR line leaves out the hyperfine field of that order, which would split it.", "The remaining notes are on the crystal's structure and ground state.", "A crystal with this formula and space group has been made, but this one began from another, predicted structure, and needn't have the same arrangement of atoms.", "r²SCAN puts the magnetic metals Cr, Fe and Co too low in energy beside many of their compounds, so one that has been made can seem unstable, most of all where that element is among its competing phases.", "r²SCAN can give a metal moments that are too large, or that the real one lacks, and can choose the wrong order."], "caution": "Some of these results are doubtful; see the notes after them.", "structure": {"cell": {"a": 11.352, "b": 3.356, "c": 5.562, "beta": 113.81}, "sites": [["Y", "4i", 0.3942, 0, 0.1718], ["Cr", "4i", 0.1623, 0, 0.325], ["C", "2a", 0, 0, 0], ["C", "4i", 0.2477, 0, 0.7123]], "relaxed_in": "r²SCAN", "starting_structure": "a guess, made by putting other elements into a structure that a learned potential had relaxed, and scaling its cell"}, "values": {"sites": {"Y": {"Vzz_1e21_V_per_m2": 6.95, "asymmetry": 0.44}, "Cr": {"Vzz_1e21_V_per_m2": -6.39, "asymmetry": 0.13, "Vzz_axis": "at 13° to its shortest bond (to C)", "isotope": "53Cr", "quadrupole_coupling_size_MHz": 23.2, "highest_NQR_line_MHz": 11.6}, "C1": {"Vzz_1e21_V_per_m2": -1.31, "asymmetry": 0.46}, "C2": {"Vzz_1e21_V_per_m2": 0.99, "asymmetry": 0.83}}}, "ground_state": {"method": "r²SCAN", "program": "dft", "energy_above_hull_meV_per_atom": 27, "magnetic_order": "antiferromagnetic"}, "notes_on_the_results": {"notes": ["By Löwdin's projections, Cr's d orbitals hold 4.91 electrons, and dxy + dx²−y² − (dxz + dyz)/2 − dz² is +0.03, with z along the axis of Vzz. These counts move charge from anions to cations, so they compare only between sites with like neighbours, and to about 0.03 electron. A positive imbalance makes Vzz more positive, but uneven p orbitals, which aren't counted, often outweigh it.", "At Y, C1 and C2, a coarser mesh of k-points may change the gradient by up to a quarter, or by 0.04 × 10²¹ V/m² where it is small.", "Where the asymmetry is near 1, Vzz's sign and axis say little.", "The remaining notes are on the crystal's structure and ground state.", "The crystal lies 27 meV per atom above another structure of this formula, one from the Materials Project in space group C2/m too but with its atoms arranged differently.", "The search for the ground state also went on from the structure and moments of another calculation of this crystal, which had ended lower than its usual starts, and whose times aren't counted here. That calculation began from its own structure, in space group C2/m, which may have been a measured one."]}, "run_times": {"this_property": ["r²SCAN single point with electric field gradients, 2 runs (14 atoms, spin-polarised): 6.3 min (540 k-points) and 8.1 min (1,080 k-points) on 4 vCPUs (Intel Xeon).", "r²SCAN single point (14 atoms, 540 k-points, spin-polarised): 9.8 min on 4 vCPUs (Intel Xeon).", "Together these used 97 vCPU-minutes."]}}